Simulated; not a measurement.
{"formula": "ZnBr2", "space_group": "I4_1/acd", "property": "relaxed structure and ground state", "method": {"name": "r²SCAN+D4", "program": "dft", "in_general": "The crystal is relaxed with density functional theory in a plane-wave PAW code, using r²SCAN+D4, with spin. That is r²SCAN, a meta-GGA functional, with the D4 correction for dispersion forces. DFT starts from a learned potential's guess (PET-MAD or PET-OMat) where that lies near the starting structure, and from the starting structure too where the guess goes far. A few collinear magnetic orders are tried wherever a moment survives, and the relaxation keeps the starting symmetry unless such an order lowers it. All this is at 0 K, for perfectly ordered crystals, without zero-point energy, spin–orbit coupling or a Hubbard U. D4 adds an attraction between pairs of atoms, whose strength goes by their elements, their numbers of neighbours and their estimated charges, and a term for triples. For many elements the pairs' strength can change abruptly with the number of neighbours, which put steps of up to 40 meV per atom in the energies of their measured crystals as we scaled the cells. Such steps turned up with Be, Na, Mg, K, Ca, Cr, Mn, Fe, Co, Ni, Rb, Sr, Tc, Ru, Pd, In, Sn, Cs, Ba, Eu, Re, Os, Tl and Pb, though seldom with some of them. Smaller ones, of up to about 7 meV per atom, also turned up with some of the other elements, most often Mo and W."}, "values": {"volume_Å3_per_atom": 29.42, "density_g_per_cm3": 4.24, "formation_energy_eV_per_atom": -1.027, "band_gap_eV": 3.85, "least_direct_gap_eV": 3.85, "magnetic_order": "none"}, "structure": {"origin_choice": 2, "cell": {"a": 11.386, "c": 21.786}, "sites": [["Zn", "32g", 0.1123, 0.1244, 0.3126], ["Br", "16d", 0, 0.25, 0.0045], ["Br", "16e", 0.2361, 0, 0.25], ["Br", "32g", 0.0117, 0.0024, 0.8756]], "relaxed_in": "r²SCAN+D4", "starting_structure": "a measured one from the Crystallography Open Database", "before_relaxation": {"space_group": "I4_1/acd", "origin_choice": 2, "cell": {"a": 11.389, "c": 21.773}, "sites": [["Zn", "32g", 0.1112, 0.1243, 0.3123], ["Br", "16d", 0, 0.25, 0.0043], ["Br", "16e", 0.2366, 0, 0.25], ["Br", "32g", 0.0135, 0.0028, 0.8754]]}}, "measured": ["Measured at an unlisted temperature: a = 11.389 Å and c = 21.773 Å (Zeitschrift für Kristallographie 166, 189, 1984; COD 8104393). The relaxed volume is the same. In the measured cell, the relaxed fractional coordinates put every atom within 0.03 Å of its measured place."], "notes_on_the_results": {"notes": ["Relaxed ZnBr₂: space group I4_1/acd, 48 atoms in the primitive cell, 29.42 Å³ per atom, 4.24 g/cm³", "Neighbours: Zn has 4 Br (2 at 2.41 and 2 at 2.42 Å) [ZnBr₄ tetrahedron, angles 105 to 112°]. Br1 has 2 Zn at 2.41 Å (105° apart). Br2 has 2 Zn at 2.42 Å (109° apart). Br3 has 2 Zn at 2.41 and 2.42 Å (105° apart). The shortest Zn–Zn distance is 3.84 Å.", "DFT ends in this structure both from the starting structure and from a learned potential's guess.", "Formation energy: −1.027 eV per atom, from hcp Zn (space group P6_3/mmc) and solid Br₂ (space group Cmce).", "Magnetism: no moments survive from a start with parallel spins.", "Band gap (r²SCAN+D4): 3.85 eV, direct, at Γ."]}, "run_times": {"this_calculation": ["The learned potential PET-MAD, first guess at the structure, which DFT may not use (48 atoms): 23 s on 4 vCPUs (AMD EPYC).", "r²SCAN+D4 single point, 3 runs (48 atoms): from 23 s (2×2×2 k-mesh, spin-polarised) to 33 s (32 k-points) on 16 vCPUs (Intel Xeon), summing to 84 s.", "r²SCAN+D4 relaxation, 2 runs (48 atoms): 14 s (9 k-points, 3 steps) and 32 s (2×2×2 k-mesh, 5 steps) on 16 vCPUs (Intel Xeon).", "r²SCAN+D4 single point with band energies, 2 runs (48 atoms, 2×2×2 k-mesh): 23 s (bands at 20 k-points) and 24 s (bands at 3 k-points) on 16 vCPUs.", "Together these used 49 vCPU-minutes."]}}